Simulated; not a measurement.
{"formula": "NaMn2AcF8", "space_group": "I-4", "property": "magnetic ground state among collinear orders", "method": {"name": "r²SCAN+U (U = 1.7 eV on Mn)", "program": "dft", "known_error": "On oxides and halides with a U in our tests, it told rightly whether a magnet has a net moment or is an antiferromagnet in 158 of 184, missed measured ordered moments by 0.3 μB on average, and gave an order to 10 of 11 that really have none."}, "notes": ["The moments are spins alone, and a site's is that within a sphere whose radius is about 0.4 of its atom's shortest bond.", "A label such as Mn1 counts that element's sites, in the structure's order.", "The values with spin–orbit coupling rest on a further run, with no atom moved and the spins started along c. All the others leave it out.", "In our tests on five chlorides and bromides, the gap in r²SCAN with a U was up to 1.5 eV too narrow. We have tested no fluoride, whose gap may be several eV too narrow."], "caution": "Some of these results are doubtful; see the notes after them.", "structure": {"cell": {"a": 5.55, "c": 11.248}, "sites": [["Na", "2a", 0, 0, 0], ["Mn", "2b", 0, 0, 0.5], ["Mn", "2c", 0, 0.5, 0.25], ["Ac", "2d", 0, 0.5, 0.75], ["F", "8g", 0.1996, 0.2383, 0.5982], ["F", "8g", 0.1925, 0.7448, 0.1514]], "relaxed_in": "r²SCAN+U (U = 1.7 eV on Mn)", "starting_structure": "a calculated one from the Alexandria database"}, "values": {"magnetic_order": "ferrimagnetic", "kind_of_order_is_decided_in_this_method": true, "net_moment_μB_per_formula_unit": 0.0, "site_moments_μB": {"Mn1": 4.18, "Mn2": -4.19}, "with_spin_orbit": {"sizes_of_spin_moments_μB": {"Mn": 4.18}}, "without_it_on_the_same_k_points": {"sizes_of_spin_moments_μB": {"Mn": 4.19}}, "list_of_orders": [{"order": "the ground state's order (spins opposed in all of the Mn1–Mn2 pairs at 3.95 Å, none of the Mn1–Mn1 pairs at 5.55 Å and none of the Mn2–Mn2 pairs at 5.55 Å)", "energy_meV_per_magnetic_atom": -1.9}, {"order": "spins opposed in 3/4 of the Mn1–Mn2 pairs at 3.95 Å, half of the Mn1–Mn1 pairs at 5.55 Å and half of the Mn2–Mn2 pairs at 5.55 Å", "energy_meV_per_magnetic_atom": -1.4}, {"order": "spins opposed in half of the Mn1–Mn2 pairs at 3.95 Å, all of the Mn1–Mn1 pairs at 5.55 Å and all of the Mn2–Mn2 pairs at 5.55 Å", "energy_meV_per_magnetic_atom": -1.0}, {"order": "parallel spins", "energy_meV_per_magnetic_atom": 0}]}, "ground_state": {"method": "r²SCAN+U", "program": "dft", "energy_above_hull_meV_per_atom": 71}, "notes_on_the_results": {"notes": ["By their coarse meshes of k-points, the list's energies can be several meV off.", "Its opposed Mn moments are equal, as in an antiferromagnet, and it counts as ferrimagnetic only because no symmetry relates their sites. Spins are opposed in all of the Mn1–Mn2 pairs at 3.95 Å and in none of the Mn1–Mn1 pairs at 5.55 Å.", "This is the lowest state found from seven collinear starts. The list's distances and energies, per Mn, are from rougher runs with fewer k-points, on the structure relaxed from parallel spins. With the full k-points, and relaxed only where that promised a gain, this state lies 1.9 meV per Mn below parallel spins. Relaxing this order promised next to no gain, so its structure is the one to which the parallel start relaxed. The list leaves out further states, from −0.9 up."]}}